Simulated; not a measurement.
{"formula": "La2RhSe", "space_group": "R-3m", "property": "relaxed structure and formation energy", "method": {"name": "r²SCAN+rVV10", "program": "dft"}, "notes": ["A learned potential took the relaxation's first steps, and DFT finished it. No distortion of lower symmetry was looked for, except any that an order of spins or orbitals brings, so the crystal may be unstable against one.", "The hull is built from a list of measured and predicted phases of these elements, in the same method. Most of those were relaxed by a learned potential and then loosely by DFT, which in a few left the potential's cell as it was.", "In our tests the cohesive energies of 22 transition metals missed by 0.4 eV per atom on average, and a compound carries its elements' errors in proportion.", "The states at the Fermi level are averaged over about 0.1 eV.", "The formation energy is relative to double hcp La, fcc Rh and trigonal Se.", "Our list of phases has no other structure of this formula, so none was compared."], "values": {"formation_energy_eV_per_atom": -1.453, "energy_above_hull_meV_per_atom": 73, "cohesive_energy_eV_per_atom": 5.7, "band_gap_eV": 0.0, "states_at_fermi_level_per_eV_per_atom": 0.61, "unenhanced_sommerfeld_coefficient_mJ_per_K2_per_mol_of_atoms": 1.44, "density_g_per_cm3": 6.97, "volume_Å3_per_atom": 27.36, "magnetic_order": "none", "dimensions_of_bonding": 3, "is_polar": false, "nearest_neighbours_Å": {"La–Rh": 2.91, "La–Se": 3.13}, "neighbours": {"La": "3 Rh at 2.91 Å and 3 Se at 3.13 Å", "Rh": "6 La at 2.91 Å [octahedron]", "Se": "6 La at 3.13 Å [SeLa₆ octahedron, angles 83 to 97°]"}, "lowest_mixture_of_other_formulas": [{"formula": "LaRh", "space_group": "P6_3/mmc", "share_of_atoms": 0.5, "formation_energy_eV_per_atom": -0.777, "structure_is_from": "Alexandria"}, {"formula": "LaSe", "space_group": "Fm-3m", "share_of_atoms": 0.5, "formation_energy_eV_per_atom": -2.274, "structure_is_from": "the Materials Project"}], "energy_above_that_mixture_meV_per_atom": 73}, "structure": {"cell": {"a": 4.159, "c": 21.916}, "sites": [["La", "6c", 0, 0, 0.258], ["Rh", "3a", 0, 0, 0], ["Se", "3b", 0, 0, 0.5]], "relaxed_in": "r²SCAN+rVV10", "before_relaxation": {"source": "a calculated one from the Alexandria database", "space_group": "R-3m", "cell": {"a": 4.184, "c": 22.06}, "sites": [["La", "6c", 0, 0, 0.2576], ["Rh", "3a", 0, 0, 0], ["Se", "3b", 0, 0, 0.5]]}}, "notes_on_the_results": {"notes": ["Through its 3 Se, La shares edges with 3 La, and corners with 9 La (La–Se–La 83 to 180°). That count leaves out Rh.", "No lower state came from starting with parallel or opposed spins."], "on_the_method": {"known_error": "On compounds with a large volume per atom in our tests, it missed measured formation enthalpies by 0.06 eV per atom and volumes by 1.7% on average. Its competing phases and elements may have used any of our builds. Put on one zero, their energies agreed within 0.13 meV per atom in nine of ten, but about one magnetic run in fifty ended in another state."}}, "run_times": {"relaxation_and_ground_state": ["The learned potential PET-MAD, first guess at the structure, which DFT may not use (4 atoms): 15 s on 4 vCPUs (AMD EPYC).", "r²SCAN+rVV10 single point, 9 runs: from 5 s (4 atoms, 392 k-points, light settings) to 15 s (8 atoms, 169 k-points, spin-polarised, light settings) on 4 vCPUs (AMD EPYC), summing to 97 s.", "r²SCAN+rVV10 single point, 2 runs (8 atoms, 196 k-points, spin-polarised, light settings): 8 to 9 s each on 16 vCPUs (AMD EPYC).", "r²SCAN+rVV10 relaxation (4 atoms, 392 k-points, 4 steps): 13 s on 4 vCPUs (AMD EPYC).", "r²SCAN+rVV10 relaxation (4 atoms, 2,048 k-points, 4 steps): 11 s on 16 vCPUs (AMD EPYC).", "r²SCAN+rVV10 single point with band energies (4 atoms, 500 k-points, bands at 213 k-points): 13 s on 4 vCPUs (AMD EPYC).", "Together these used 17 vCPU-minutes."]}}